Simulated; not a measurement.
{"material": "amorphous Ti₈₅Bi₈Si₇ oxide", "nominal_atomic_percent": {"Bi": 2.7, "O": 66.22, "Si": 2.36, "Ti": 28.72}, "how_its_cells_were_made": "The learned potential PET-MAD-S 1.6 cooled 6 melts of about 100 atoms (starting temperature 3000 to 3200 K) at 66 to 69 K/ps, with its pressure corrected to DFT's, to 45% of their starting temperature, and then to 300 K in a few ps. VASP, in r²SCAN+rVV10 without spin, then relaxed each glass's atoms and volume at 0 K. Springs kept the hot anions from pairing. So fast a quench leaves more disorder than a real glass has, and the composition may really crystallise or unmix.", "cell": "Number 1 of 6. One cell's values scatter about the glass's.", "atoms_in_the_cell": {"Bi": 2, "O": 67, "Si": 3, "Ti": 29}, "structure": {"method": "A learned potential's quench, last relaxed in r²SCAN+rVV10 by our DFT code.", "cubic_cell_side_angstrom": 10.617, "positions_angstrom": {"Bi": [[0.03, 4.27, 2.73], [3.28, 5.87, 1.92]], "O": [[7.14, 6.27, 0.37], [1.05, 6.06, 9.11], [5.88, 9.33, 0.25], [5.81, 9.55, 5.29], [7.34, 0.26, 7.65], [0.89, 5.27, 0.97], [4.43, 7.42, 0.87], [3.06, 9.94, 1.33], [0.38, 1.66, 7.86], [1.06, 3.44, 9.6], [5.01, 2.25, 1.42], [5.51, 4.61, 7.29], [1.66, 2.71, 5.3], [6.05, 6.54, 5.36], [8.96, 4.46, 1.17], [3.82, 8.68, 9.27], [5.15, 5.04, 2.22], [9.87, 1.65, 4.72], [0.4, 10.36, 10.23], [7.28, 3.19, 2.58], [8.9, 9.75, 4.17], [9.97, 2.3, 2.11], [5.19, 1.98, 6.69], [7.13, 1.42, 4.95], [4.31, 8.04, 3.33], [0.39, 7.97, 4.04], [9.54, 2.22, 10.01], [3.71, 4.23, 5.21], [1.76, 9.05, 8.14], [0.23, 7.27, 6.58], [1.66, 5.58, 4.94], [5.18, 6.09, 9.09], [2.99, 8.45, 5.58], [9.27, 4.43, 4.81], [8.62, 2.83, 7.1], [2.96, 1.06, 3.36], [0.29, 4.48, 7.2], [2.36, 3.8, 2.71], [5.69, 10.57, 2.47], [9.29, 9.53, 1.79], [9.24, 4.88, 9.09], [8.01, 0.92, 2.24], [9.53, 7.17, 1.4], [0.77, 10.58, 2.73], [3.14, 4.93, 10.35], [8.65, 7.44, 4.79], [4.84, 2.6, 9.36], [6.93, 4.05, 5.11], [7.74, 6.02, 3.08], [2.96, 5.54, 7.52], [4.95, 2.48, 4.09], [1.75, 1.63, 1.0], [7.97, 6.06, 6.95], [9.49, 7.42, 9.45], [3.06, 3.14, 7.62], [6.98, 1.24, 0.08], [6.86, 3.66, 0.14], [1.24, 8.14, 0.24], [0.48, 10.11, 5.72], [2.68, 0.53, 6.71], [9.05, 8.96, 7.18], [7.06, 8.52, 2.32], [2.62, 0.74, 9.36], [8.45, 9.67, 10.19], [4.73, 7.75, 7.01], [6.73, 7.97, 8.55], [4.77, 10.45, 7.71]], "Si": [[1.5, 4.89, 10.16], [2.16, 0.49, 2.1], [5.81, 2.41, 0.02]], "Ti": [[9.89, 3.23, 8.35], [5.32, 3.55, 5.74], [6.87, 4.92, 1.82], [3.81, 1.46, 8.06], [7.92, 9.36, 8.45], [4.07, 4.61, 8.59], [1.02, 1.12, 6.23], [2.05, 4.39, 6.37], [6.19, 6.45, 7.34], [9.73, 0.56, 3.17], [6.09, 1.76, 2.88], [9.8, 8.84, 5.52], [8.48, 2.78, 5.32], [1.48, 7.34, 5.23], [8.44, 2.5, 0.9], [4.92, 8.01, 5.11], [3.04, 2.79, 3.97], [4.73, 9.1, 1.88], [2.12, 9.39, 9.88], [6.23, 0.44, 6.27], [8.84, 5.99, 0.05], [3.41, 9.18, 7.33], [5.27, 7.78, 9.9], [0.98, 1.51, 10.0], [7.42, 10.06, 1.16], [8.63, 7.99, 2.95], [10.25, 6.21, 8.05], [10.1, 8.66, 0.26], [7.93, 5.73, 5.01]]}}, "density": {"method": "The volume that VASP's r²SCAN+rVV10 gave after the learned potential's quench.", "known_error": "It was 4% from the measured density (root mean square) in 45 oxide glasses and dense films.", "g_per_cm3": 4.11}, "thermal_conductivity": {"method": "Calculated by the harmonic theory of Allen and Feldman, in r²SCAN+rVV10 without spin, by our plane-wave PAW DFT code. That relaxed the cell's atoms again at its volume, to 0.003 eV/Å, and found its force constants by perturbation theory, at 500 eV and Γ. They were interpolated to 4×4×4 wavevectors, with the long-ranged forces of the Born charges. A mode's diffusivity sums its couplings to the others by the heat flux, and we gave that sum's delta function a Gaussian's standard deviation of 1.2 meV, which is four spacings of the lower half of the modes. The modes have Bose–Einstein statistics, and the structure is frozen at every temperature. Anharmonicity, the long free paths of sound waves, any electrons' heat and a film's interfaces are left out.", "known_error": "It usually reads low, and it failed its check on films. For about 55 bulk oxide glasses at room temperature, it gave a median 0.8 of the measured value, and 0.65 to 1.1 for eight in ten. About a quarter of those were measured as diffusivities, which we multiplied by our own heat capacities. For 19 oxide and nitride films the median was 0.8 too, but that range was 0.5 to 1.6, and it predicted the changes between one laboratory's films no better than assuming none. In–Zn and In–Ga–Zn oxides read 0.45 to 0.75, and no oxide of Hf or Zr could be checked. Other temperatures are nearly unchecked, and the cold values can be much lower still, as Si₃N₄'s was at 100 K.", "cautions": ["Some of these results are doubtful; see the notes after them."], "at_300_k_w_per_m_k": 1.05, "along_x_y_and_z_at_300_k_w_per_m_k": [1.0, 1.09, 1.05], "by_temperature_w_per_m_k": {"100 K": 0.46, "150 K": 0.678, "200 K": 0.841, "250 K": 0.959, "300 K": 1.05, "400 K": 1.16, "500 K": 1.22, "600 K": 1.26}, "notes_on_the_results": {"cautions": ["In this cell, some interpolated modes away from Γ are imaginary, and are left out.", "In this cell, halving or doubling the Gaussian changes the value at 100 K by 14%."]}}, "dielectric_response": {"method": "Perturbation theory in r²SCAN+rVV10 by our DFT code, on a shifted 2×2×2 mesh, with the ions' part from the harmonic modes at Γ. One soft mode can dominate that part in a cell.", "known_error": "These weren't themselves checked against measurements. In 356 oxide cells both constants were a median 2% above those of a method in VASP, whose static constant erred by about 25% against measured oxides. That one was 1.6 to 1.8 times too high for five of nine films with much La or Zr, and only 0.4 to 0.6 of the four highest measured constants, those of Nb₂O₅, SrTa₂O₆, LaLuO₃ and a bismuth borate.", "electronic_dielectric_constant": 5.15, "static_dielectric_constant": 25.9, "mean_born_charges_e": {"Bi": 4.82, "O": -2.54, "Si": 3.8, "Ti": 5.14}}, "run_times": ["r²SCAN+rVV10 relaxation, perturbation theory with a field and Allen–Feldman sums in our DFT code (101 atoms): 549 s on 16 vCPUs (AMD EPYC)."]}